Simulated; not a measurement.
{"formula": "KMnPO4·H2O", "space_group": "Pmn2_1", "property": "magnetocrystalline anisotropy and orbital moments", "method": {"name": "r²SCAN with spin–orbit coupling, in the projected form, by second variation, without the spins' canting", "program": "dft", "known_error": "On insulators with first-row d³ or high-spin d⁵ ions in our tests, it missed the measured anisotropy by up to 0.35 meV per magnetic atom. On eight of those in the DFT code, second variation missed by up to 0.13 meV, which was half of that crystal's measured value, and gave the wrong sign for one with a tiny anisotropy. r²SCAN has no unique form for spins that can tilt. On 60 random magnets with small cells, in the DFT code but with older PAW data and coarser k-meshes, the spin–orbit part in its multicollinear form, which we trust less, differed from the projected form's by a median of 21%, and had the other sign for 6."}, "notes": ["These values belong to the calculated collinear order, which may well not be the real one, and another order would have others.", "In the calculated order, spins are opposed in all of the Mn–Mn pairs at 3.76 Å and in none at 4.86 Å. The real crystal's pattern can be another.", "Spin–orbit coupling is added to the collinear state by second variation. In r²SCAN the spin moments within atomic spheres are Mn ±4.19 μB. This calculation leaves out the U, so its moments and gap differ from the ground state's. Without spin–orbit coupling, and on a rough k-mesh, the gap is about 3.5 eV.", "The anisotropy is for 0 K, and includes the dipolar energy. We haven't tested the orbital moments against measurements.", "The remaining notes are on the crystal's structure and ground state.", "In our tests on oxides of divalent Mn or Ni, the gap in r²SCAN with a U was mostly too narrow, by up to 1.8 eV.", "r²SCAN+U can choose the wrong magnetic order, or give one to a crystal that really has none."], "caution": "Some of these results are doubtful; see the notes after them.", "structure": {"cell": {"a": 5.687, "b": 8.326, "c": 4.864}, "sites": [["K", "2a", 0, 0.0398, 0], ["Mn", "2a", 0, 0.481, 0.111], ["H", "4b", 0.1363, 0.2977, 0.5564], ["P", "2a", 0, 0.7202, 0.546], ["O", "2a", 0, 0.2853, 0.4362], ["O", "2a", 0, 0.6845, 0.8547], ["O", "2a", 0, 0.8998, 0.4934], ["O", "4b", 0.2175, 0.6378, 0.4055]], "relaxed_in": "r²SCAN+U (U = 1.7 eV on Mn)", "starting_structure": "a calculated one from the Materials Project"}, "values": {"anisotropy_constant_MJ_per_m3": 0.032, "anisotropy_energy_meV_per_magnetic_atom": 0.023, "easy_axis": "b", "hard_axis": "a", "direction_is_clear_of_the_known_error": false, "orbital_moments_μB": {"spins along b": {"Mn": 0.002}, "spins along c": {"Mn": 0.002}}}, "ground_state": {"method": "r²SCAN+U", "program": "dft", "energy_above_hull_meV_per_atom": 0, "magnetic_order": "antiferromagnetic"}, "notes_on_the_results": {"notes": ["The easiest direction comes out as b. Spins along c cost 0.0233 meV per magnetic atom more, and along a, the hardest, 0.0656. The barrier between the first two is K = 0.0325 MJ/m³. K is less than semilocal functionals usually miss by in an insulator, so which direction is easier isn't settled.", "In meV per magnetic atom, the energy along c less that along b is made of −0.0059 from spin–orbit coupling in second variation and +0.0292 from the dipolar fields between the atoms (without a sample's shape). Half the change in each element's spin–orbit energy is K +0.0000, Mn −0.0006, H +0.0000, P −0.0015, O −0.0035. That splits what two elements cause together equally between them, and would add up to the first part if second order were exact.", "Orbital moments are means over a site's atoms, projected on orthogonalised (Löwdin) atomic orbitals, in second variation, and positive where parallel to the atom's spin.", "The dipolar part is summed over the spin density of the run without spin–orbit coupling. It leaves out each atom's field on itself, taking an atom to be all the points that lie nearest to it. With touching spheres as the atoms, it would be +0.0255 meV per magnetic atom, in place of +0.0292.", "In its projected form, r²SCAN sees the spin density only along the direction that is being tested, so a tilt of the spins away from that direction has no exchange field. Symmetry lets the spins cant when they lie along some of these directions. The projected form leaves out the energy of that canting, which can exceed the whole anisotropy, and reverse its sign. Second variation in the multicollinear form, which includes canting but can also give an ion a false anisotropy, above all one of spin ½, would make the whole energy along c less that along b +0.0245 meV per magnetic atom, in place of +0.0233.", "The finest k-mesh has 432 points, with a smearing of 0.05 eV. The directions are compared by their free energies at that smearing. The PAW data and the cutoff, of 594 eV, are the defaults of the DFT code."]}, "run_times": {"this_property": ["r²SCAN single point (20 atoms, 54 k-points, spin-polarised): 73 s on 4 vCPUs (Intel Xeon).", "NumPy and SciPy, dipolar sum over the spin density: 31 s on 4 vCPUs (Intel Xeon).", "r²SCAN single point with force-theorem magnetic anisotropy, continued from the converged state, 2 runs (20 atoms, 54 k-points, 432-point k-mesh for the non-self-consistent bands, spin-polarised): 8.8 to 12 min each on 4 vCPUs (Intel Xeon).", "Together these used 89 vCPU-minutes."]}}